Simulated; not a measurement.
{"formula": "Na6Si3OS8", "space_group": "P2_1/c", "property": "the gap and the moments in a hybrid functional", "method": {"name": "a hybrid functional, starting from the crystal as relaxed in r²SCAN", "program": "dft", "settings": {"hybrid": "r2SCAN0"}, "run_in": "r²SCAN0", "as_run": ["The DFT code calculated the crystal as relaxed in r²SCAN, with no atom moved, in r²SCAN0, which has 25% exact exchange at every range, with the rest of exchange and correlation from r²SCAN."], "in_general": "Bands and any moments are made self-consistent in the hybrid from the ground state's magnetic order, with atoms held and without spin–orbit coupling. The less a crystal screens, the more exact exchange it needs. In our tests against 125 nonmagnetic solids' measured gaps, HSE06 was mostly nearer where PBE0 gave under 5 eV, which averaged 0.5 too wide. PBE0 was nearer above. Beyond 6.5 eV both fell short. The DFT code gives the levels and the moments, and our own scripts find the band edges among them."}, "notes": ["The DFT code calculated the crystal as relaxed in r²SCAN, with no atom moved, in r²SCAN0, which has 25% exact exchange at every range, with the rest of exchange and correlation from r²SCAN."], "values": {"band_gap_by_r²SCAN0_in_eV": 5.63}, "structure": {"cell": {"a": 6.798, "b": 14.33, "c": 17.489, "beta": 112.23}, "sites": [["Na", "4e", 0.0105, 0.0744, 0.0888], ["Na", "4e", 0.0712, 0.6521, 0.8626], ["Na", "4e", 0.1024, 0.1861, 0.3256], ["Na", "4e", 0.2739, 0.0622, 0.5277], ["Na", "4e", 0.3485, 0.5011, 0.2919], ["Na", "4e", 0.4592, 0.1726, 0.9869], ["Si", "4e", 0.1911, 0.6462, 0.6509], ["Si", "4e", 0.3043, 0.643, 0.1246], ["Si", "4e", 0.4884, 0.2321, 0.1754], ["O", "4e", 0.1874, 0.7417, 0.1295], ["S", "4e", 0.0869, 0.5381, 0.1229], ["S", "4e", 0.1026, 0.1164, 0.843], ["S", "4e", 0.2092, 0.2464, 0.072], ["S", "4e", 0.2464, 0.6757, 0.3417], ["S", "4e", 0.2863, 0.5622, 0.574], ["S", "4e", 0.4116, 0.141, 0.2603], ["S", "4e", 0.4179, 0.6357, 0.0301], ["S", "4e", 0.4365, 0.6289, 0.775]], "relaxed_in": "r²SCAN", "starting_structure": "a measured one from the Crystallography Open Database"}, "notes_on_the_results": {"notes": ["Band gap (r²SCAN0): 5.63 eV, indirect, from the zone-boundary point k = (0.5, 0, 0) to Γ. The least direct gap is 5.72 eV, at Γ. r²SCAN's own gap is 4.09 eV, and its least direct gap is 4.17 eV. Here k is in the reciprocal axes of the conventional cell."]}, "run_times": {"this_calculation": ["r²SCAN0 single point with band energies (72 atoms, 4 k-points, bands at 7 k-points): 3.5 min on 32 vCPUs (AMD EPYC)."]}}